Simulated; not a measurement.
{"material": "CoAl(110) on Ta₂C(01−12) (anti-CdI₂ structure)", "family": "metal films on conducting carbides and nitrides", "design": {"metal": "CoAl(110)", "substrate": "Ta2C(01-12)"}, "interface": "CoAl(110) on Ta₂C(01−12) (anti-CdI₂ structure)", "metal_structure": "caesium chloride", "model": "A clean film on a clean face, at 0 K. It is strained to a common cell with at least six of its atoms to a layer, and never to a smaller one or a multiple of that, even where the two lattices match, so it usually meets the face at many different sites. The work of adhesion is the work to part them, or twice the metal's surface energy if that is less. The contact angle follows from it by the Young–Dupré equation.", "method": "r²SCAN+rVV10 with PAW at 450 eV, in the DFT code. The learned potential PET-MAD searched for the face's reconstruction and the film's placing, and DFT relaxed the lowest that it found, with the ceramic's lower half held and the film's outer layers rigid. There is no dipole correction. Each material's crystal and surface energy, and an insulator's band edges, were calculated once beforehand, and aren't among this design's timed runs.", "check_against_measurements": {"summary": "The work of adhesion was compared with published wetting, mostly read at second hand (Samsonov 1980, Xiao 1996, Nicholas 1998, Frage 2002, and others). Nearly all is of liquid drops, whose works were divided by 0.78, the median ratio of the liquids' measured tensions to the calculated surface energies. Only six pairs on these crystals were scored, too few for a verdict. Changes between Ag, Cu, Co and Ni on TiN were 0.89 J/m² off, against 1.68 for predicting none. The one change of substrate was 2.7 J/m² off, against a single doubtful angle for Co on ZrN, so the least change is supported only for a change of metal. On TiN and TiC, Ag, Cu, Co and Sn came out 0.5 to 1.2 J/m² too high. Pairs that reacted in the laboratory or were disputed were left out, though some are allowed here, such as Co on TiC. The angle was not scored, and the height is unchecked. Those six are all on the rock salt structure. Two that were found later, Cu on Mo₂C and Ag on Ti₂SnC, were missed by 0.1 and 0.2 J/m². The second was calculated to wet fully, so its value is just twice silver's surface energy. The other structures are unchecked, as are films of Sb, Bi and compounds.", "properties": {"work of adhesion": {"bar": "missed, with an error in a change of 1.30 J/m² where at most 0.45 was allowed, on 4 independent changes where 8 were needed", "least_change_taken_as_resolved": "1.5 J/m²"}}}, "warnings": ["The film is perfectly ordered, and none of its elements is let gather at a face. Its contact angle is only formal."], "work_of_adhesion_J_per_m2": 3.47, "work_to_part_J_per_m2": 3.47, "work_to_part_before_sides_relax_J_per_m2": 4.3, "work_to_part_by_PET_MAD_J_per_m2": 3.06, "given_back_as_sides_relax_J_per_m2": {"film": 0.65, "ceramic": 0.19}, "contact_angle_degrees": 73, "metal_surface_energy_J_per_m2": 2.67, "ceramic_surface_energy_mean_of_both_faces_J_per_m2": 3.46, "first_layer_above_highest_ceramic_atom_angstrom": 1.96, "first_layer_to_nearest_ceramic_atom": {"Al–Ta": {"least_angstrom": 2.59, "mean_angstrom": 2.75, "film_atoms": 6, "film_atoms_near_the_least": 6, "near_means_within_angstrom": 0.35}, "Al–C": {"least_angstrom": 2.64, "mean_angstrom": 3.2, "film_atoms": 6, "film_atoms_near_the_least": 2, "near_means_within_angstrom": 0.35}, "Co–Ta": {"least_angstrom": 2.37, "mean_angstrom": 2.61, "film_atoms": 6, "film_atoms_near_the_least": 4, "near_means_within_angstrom": 0.35}, "Co–C": {"least_angstrom": 2.06, "mean_angstrom": 3.07, "film_atoms": 6, "film_atoms_near_the_least": 2, "near_means_within_angstrom": 0.35}}, "in_the_top_angstrom_of_a_cell_of_the_bare_face": "2 Ta and 1 C", "area_angstrom2": 67.9, "film_principal_strains": [0.0253, -0.017], "angle_as_laid_between_film_shortest_in_plane_bond_and_face_shortest_repeat_degrees": 30.4, "k_mesh": [4, 3, 1], "crystals": ["Ta₂C is indexed in P-3m1, with a = 3.103 Å, c = 4.933 Å, as DFT relaxed it. It started from the Crystallography Open Database's entry 8101059, which PET-MAD relaxed first.", "CoAl is indexed in Pm-3m, with a = 2.818 Å, as DFT relaxed it. It started from the Materials Project's entry mp-284, which PET-MAD relaxed first."], "structure_relaxed_by_PET_MAD": {"cell_angstrom": [[3.103, 7.295, 0.0], [-9.308, 0.0, 0.0], [0.0, 0.0, 26.74]], "elements": ["Ta", "Ta", "Ta", "C", "C", "C", "Ta", "Ta", "Ta", "Ta", "Ta", "Ta", "C", "C", "C", "Ta", "Ta", "Ta", "Ta", "Ta", "Ta", "C", "C", "C", "Ta", "Ta", "Ta", "Ta", "Ta", "Ta", "C", "C", "C", "Ta", "Ta", "Ta", "Ta", "Ta", "Ta", "C", "C", "C", "Ta", "Ta", "Ta", "Al", "Al", "Al", "Al", "Al", "Al", "Co", "Co", "Co", "Co", "Co", "Co", "Al", "Al", "Al", "Al", "Al", "Al", "Co", "Co", "Co", "Co", "Co", "Co", "Al", "Al", "Al", "Al", "Al", "Al", "Co", "Co", "Co", "Co", "Co", "Co", "Al", "Al", "Al", "Al", "Al", "Al", "Co", "Co", "Co", "Co", "Co", "Co"], "positions_angstrom": [[-4.653, 5.422, 5.5], [-1.55, 5.422, 5.5], [1.553, 5.422, 5.5], [-6.204, 3.929, 5.597], [-3.102, 3.929, 5.597], [0.001, 3.929, 5.597], [-4.653, 2.494, 6.101], [-1.55, 2.494, 6.101], [-7.756, 2.494, 6.101], [-6.205, 0.162, 7.158], [-3.102, 0.162, 7.158], [0.001, 0.162, 7.158], [-4.653, 5.945, 7.527], [-1.551, 5.945, 7.527], [1.552, 5.945, 7.527], [-6.205, 4.449, 7.847], [-3.102, 4.449, 7.847], [0.001, 4.449, 7.847], [-4.654, 2.131, 8.99], [-1.551, 2.131, 8.99], [-7.757, 2.131, 8.99], [-6.206, 0.624, 9.308], [-3.103, 0.624, 9.308], [-0.0, 0.624, 9.308], [-4.648, 6.408, 9.646], [-1.556, 6.41, 9.649], [1.552, 6.41, 9.655], [-6.189, 4.129, 10.802], [-3.113, 4.14, 10.855], [-0.005, 4.129, 10.785], [-4.648, 2.609, 11.104], [-1.553, 2.608, 11.076], [-7.756, 2.625, 11.09], [-6.215, 1.107, 11.465], [-3.107, 1.081, 11.466], [0.014, 1.085, 11.452], [-4.653, 6.113, 12.81], [-1.589, 6.085, 12.686], [1.547, 6.143, 12.716], [-6.189, 4.634, 12.946], [-3.086, 4.587, 13.112], [-0.026, 4.652, 12.951], [-4.677, 3.052, 13.234], [-1.49, 3.039, 13.136], [-7.762, 3.185, 13.16], [-0.873, 7.223, 15.178], [0.526, 10.836, 15.43], [-3.342, 8.288, 14.528], [-2.005, 12.063, 15.347], [-6.066, 9.546, 15.311], [-7.574, 5.968, 15.39], [-1.486, 9.6, 15.493], [-2.952, 5.895, 15.039], [-3.922, 10.648, 15.44], [-5.519, 7.156, 15.112], [-6.502, 12.048, 15.004], [-8.172, 8.497, 15.142], [-0.092, 8.943, 17.279], [-1.673, 5.358, 17.191], [-2.708, 10.18, 17.371], [-4.247, 6.586, 17.179], [-5.316, 11.425, 17.251], [-6.841, 7.784, 17.219], [-2.197, 7.746, 17.232], [-0.652, 11.444, 17.322], [-4.769, 8.971, 17.262], [-6.321, 5.345, 17.313], [-7.366, 10.216, 17.281], [-8.918, 6.544, 17.257], [-0.899, 7.157, 19.248], [0.652, 10.804, 19.248], [-3.485, 8.373, 19.248], [-1.933, 12.02, 19.248], [-6.07, 9.589, 19.248], [-7.622, 5.941, 19.248], [-1.416, 9.589, 19.248], [-2.968, 5.941, 19.248], [-4.002, 10.804, 19.248], [-5.553, 7.157, 19.248], [-6.588, 12.02, 19.248], [-8.139, 8.373, 19.248], [-0.123, 8.981, 21.24], [-1.675, 5.333, 21.24], [-2.709, 10.196, 21.24], [-4.26, 6.549, 21.24], [-5.295, 11.412, 21.24], [-6.846, 7.765, 21.24], [-2.192, 7.765, 21.24], [-0.641, 11.412, 21.24], [-4.778, 8.981, 21.24], [-6.329, 5.333, 21.24], [-7.363, 10.196, 21.24], [-8.915, 6.549, 21.24]]}, "structure_relaxed_by_DFT": {"cell_angstrom": [[3.103, 7.295, 0.0], [-9.308, 0.0, 0.0], [0.0, 0.0, 26.74]], "elements": ["Ta", "Ta", "Ta", "C", "C", "C", "Ta", "Ta", "Ta", "Ta", "Ta", "Ta", "C", "C", "C", "Ta", "Ta", "Ta", "Ta", "Ta", "Ta", "C", "C", "C", "Ta", "Ta", "Ta", "Ta", "Ta", "Ta", "C", "C", "C", "Ta", "Ta", "Ta", "Ta", "Ta", "Ta", "C", "C", "C", "Ta", "Ta", "Ta", "Al", "Al", "Al", "Al", "Al", "Al", "Co", "Co", "Co", "Co", "Co", "Co", "Al", "Al", "Al", "Al", "Al", "Al", "Co", "Co", "Co", "Co", "Co", "Co", "Al", "Al", "Al", "Al", "Al", "Al", "Co", "Co", "Co", "Co", "Co", "Co", "Al", "Al", "Al", "Al", "Al", "Al", "Co", "Co", "Co", "Co", "Co", "Co"], "positions_angstrom": [[-4.653, 5.422, 5.5], [-1.55, 5.422, 5.5], [1.553, 5.422, 5.5], [-6.204, 3.929, 5.597], [-3.102, 3.929, 5.597], [0.001, 3.929, 5.597], [-4.653, 2.494, 6.101], [-1.55, 2.494, 6.101], [-7.756, 2.494, 6.101], [-6.205, 0.162, 7.158], [-3.102, 0.162, 7.158], [0.001, 0.162, 7.158], [-4.653, 5.945, 7.527], [-1.551, 5.945, 7.527], [1.552, 5.945, 7.527], [-6.205, 4.449, 7.847], [-3.102, 4.449, 7.847], [0.001, 4.449, 7.847], [-4.654, 2.131, 8.99], [-1.551, 2.131, 8.99], [-7.757, 2.131, 8.99], [-6.206, 0.624, 9.308], [-3.103, 0.624, 9.308], [0.0, 0.624, 9.308], [-4.652, 6.42, 9.623], [-1.554, 6.417, 9.618], [1.556, 6.418, 9.627], [-6.178, 4.142, 10.765], [-3.108, 4.123, 10.809], [0.008, 4.139, 10.768], [-4.653, 2.617, 11.07], [-1.542, 2.627, 11.056], [-7.748, 2.646, 11.08], [-6.211, 1.12, 11.424], [-3.102, 1.083, 11.449], [0.015, 1.095, 11.455], [-4.646, 6.123, 12.734], [-1.583, 6.11, 12.637], [1.55, 6.167, 12.679], [-6.181, 4.632, 12.884], [-3.097, 4.614, 13.064], [-0.017, 4.673, 12.926], [-4.672, 3.053, 13.197], [-1.496, 3.079, 13.103], [-7.744, 3.209, 13.158], [-0.889, 7.201, 15.158], [0.499, 10.8, 15.41], [-3.369, 8.257, 14.472], [-2.027, 12.056, 15.312], [-6.086, 9.507, 15.254], [-7.582, 5.915, 15.361], [-1.532, 9.594, 15.444], [-2.946, 5.861, 14.966], [-3.923, 10.594, 15.41], [-5.568, 7.136, 15.007], [-6.497, 12.014, 14.964], [-8.202, 8.472, 15.076], [-0.12, 8.922, 17.234], [-1.697, 5.341, 17.152], [-2.73, 10.158, 17.344], [-4.273, 6.572, 17.12], [-5.328, 11.391, 17.204], [-6.865, 7.757, 17.171], [-2.22, 7.727, 17.184], [-0.678, 11.433, 17.281], [-4.797, 8.939, 17.219], [-6.343, 5.322, 17.275], [-7.382, 10.19, 17.221], [-8.943, 6.521, 17.202], [-0.922, 7.137, 19.206], [0.63, 10.784, 19.206], [-3.508, 8.352, 19.206], [-1.956, 12.0, 19.206], [-6.093, 9.568, 19.206], [-7.645, 5.921, 19.206], [-1.439, 9.568, 19.206], [-2.99, 5.921, 19.206], [-4.025, 10.784, 19.206], [-5.576, 7.137, 19.206], [-6.61, 12.0, 19.206], [-8.162, 8.352, 19.206], [-0.146, 8.96, 21.198], [-1.698, 5.313, 21.198], [-2.732, 10.176, 21.198], [-4.283, 6.529, 21.198], [-5.318, 11.392, 21.198], [-6.869, 7.745, 21.198], [-2.215, 7.745, 21.198], [-0.663, 11.392, 21.198], [-4.8, 8.96, 21.198], [-6.352, 5.313, 21.198], [-7.386, 10.176, 21.198], [-8.938, 6.529, 21.198]]}, "run_times": ["search of a film's placings with PET-MAD (93 atoms): 84 s on 16 vCPUs (AMD EPYC).", "r²SCAN+rVV10 relaxation of a slab, 5 runs (45 to 93 atoms): 26 to 190 s each on 16 vCPUs (AMD EPYC, Intel Xeon)."]}